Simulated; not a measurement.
{"formula": "Y2Co3Ga5", "space_group": "Ibam", "property": "Bader charges", "method": {"name": "r²SCAN, with Bader's analysis of the density", "program": "our DFT code", "known_error": "In our tests on over 100 crystals, our DFT code's and VASP's mean charges of an element differed by 0.01 e in the median, and by about 0.3 e at most, in perchlorates, where our DFT code's match a calculation with all the electrons."}, "notes": ["Sites are numbered by element in the order of the structure's list, and are given only where an element's atoms differ by 0.05 e or more.", "A Bader charge is not an oxidation state: in a salt it's usually smaller, and in an alloy it also counts how the atoms share the space.", "Our own script averages the atoms' charges, and gives any maximum of the density on a bond between two like atoms of a non-metal or metalloid to those atoms.", "Electrons between the atoms, as in an electride, count as an atom's unless the density has a maximum there.", "The remaining notes are on the crystal's structure and ground state.", "r²SCAN puts the magnetic metals Cr, Fe and Co too low in energy beside many of their compounds, so one that has been made can seem unstable, most of all where that element is among its competing phases.", "r²SCAN can give a metal moments that are too large, or that the real one lacks, and can choose the wrong order."], "structure": {"cell": {"a": 9.636, "b": 12.345, "c": 5.472}, "sites": [["Y", "8j", 0.2252, 0.3586, 0], ["Co", "4a", 0, 0, 0.25], ["Co", "8j", 0.0861, 0.648, 0], ["Ga", "4b", 0.5, 0, 0.25], ["Ga", "8g", 0, 0.2072, 0.25], ["Ga", "8j", 0.1786, 0.0888, 0]], "relaxed_in": "r²SCAN", "starting_structure": "a calculated one from the Open Quantum Materials Database"}, "values": {"mean_charges_e": {"Y": 1.67, "Co": -0.57, "Ga": -0.32}, "charges_of_unlike_sites_e": {"Co1": -0.3, "Co2": -0.71, "Ga1": -0.2, "Ga2": -0.28, "Ga3": -0.43}, "mean_basin_volumes_Å3": {"Y": 15.1, "Co": 15.5, "Ga": 17.2}}, "ground_state": {"method": "r²SCAN", "program": "our DFT code", "energy_above_hull_meV_per_atom": 44, "magnetic_order": "ferrimagnetic"}, "run_times": {"this_property": ["Our DFT code, r²SCAN single point with Bader charges (20 atoms, 288 k-points, spin-polarised): 6.5 min on 16 vCPUs (Intel Xeon)."]}}